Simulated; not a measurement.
{"formula": "Sn4(C2O4)(PO4)2", "space_group": "P2_1/c", "property": "band gap under pressure", "method": {"name": "r²SCAN, from cells of slightly less and more volume with the shape and atoms relaxed, at 0 K", "program": "dft", "known_error": "In our tests of r²SCAN on nine mostly stiff crystals without moments, the gap's dE/d ln V was on average 1.0 eV from the measured one and its dE/dP 7 meV per GPa, though a soft crystal's error per GPa can be many times that."}, "notes": ["The slopes leave out spin–orbit coupling, which can change them.", "The remaining notes are on the crystal's structure and ground state.", "The gap in r²SCAN is typically 20 to 30% too narrow, by our tests."], "caution": "Some of these results are doubtful; see the notes after them.", "values": {"gap_slope_with_pressure_meV_per_GPa": null, "gap_slope_with_log_volume_eV": null, "least_direct_gap_slope_with_log_volume_eV": 1.6, "hydrostatic_bulk_modulus_GPa": 17.4}, "structure": {"cell": {"a": 4.753, "b": 5.899, "c": 22.227, "beta": 96.16}, "sites": [["Sn", "4e", 0.2309, 0.128, 0.0682], ["Sn", "4e", 0.2512, 0.6589, 0.183], ["C", "4e", 0.4382, 0.5858, 0.0213], ["P", "4e", 0.2242, 0.7322, 0.8268], ["O", "4e", 0.0904, 0.1841, 0.6627], ["O", "4e", 0.2415, 0.5928, 0.2764], ["O", "4e", 0.2663, 0.5121, 0.0558], ["O", "4e", 0.348, 0.5018, 0.8109], ["O", "4e", 0.3648, 0.6692, 0.3867], ["O", "4e", 0.4828, 0.2132, 0.982]], "relaxed_in": "r²SCAN", "starting_structure": "a calculated one from the Materials Project"}, "ground_state": {"method": "r²SCAN", "program": "dft", "energy_above_hull_meV_per_atom": 112, "band_gap_eV": 2.43, "band_gap_with_spin_orbit_eV": 2.43, "magnetic_order": "none"}, "notes_on_the_results": {"notes": ["With 2% less and more volume (steps of 0.02 in ln V), and the shape and atoms relaxed, the pressure changes by +0.38 and −0.32 GPa, which is a bulk modulus of 17.4 GPa. Each 1% of volume changes a by 0.24%, b by 0.43% and c by 0.30%, and the angles too.", "The r²SCAN gap changes by −60 meV when squeezed and by +33 meV when stretched. Those make no single slope, as the bottom of the conduction bands moves to another k-point when squeezed. The squeezed side alone gives a dE/d ln V of 3.00 eV and the stretched side 1.64, and neither counts as a result.", "The least direct gap changes by −31 meV when squeezed and by +33 meV when stretched, so its dE/d ln V is 1.60 eV and its dE/dP is −91.9 meV per GPa."]}, "run_times": {"this_property": ["r²SCAN relaxation in a fixed cell, 7 runs (40 atoms, 70 k-points): from 36 s (2 steps) to 1.7 min (7 steps) on 16 vCPUs (AMD EPYC), summing to 7.8 min.", "r²SCAN single point with band energies, 3 runs (40 atoms, 18 k-points): from 22 s (bands at 36 k-points) to 25 s (bands at 37 k-points) on 16 vCPUs (AMD EPYC), summing to 69 s.", "Together these used 2.4 vCPU-hours."]}}